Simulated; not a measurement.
{"formula": "NaGaTe2", "space_group": "I4/mcm", "property": "refractive index and optical absorption", "method": {"name": "r²SCAN+rVV10 by independent particles, moved to HSE06's gap, without excitons, local fields, phonons or spin–orbit coupling", "program": "dft", "known_error": "In our tests on 54 crystals with direct gaps over 1.2 eV, it missed the refractive index measured below the gap by 3% on average, while Abbe numbers were about a quarter too high, and absorption near the edge was often only half the measured."}, "notes": ["If p, d or f levels of Te form a band edge, spin–orbit coupling mixes them, which can brighten a weak or forbidden transition, though not one that parity forbids, and can shrink the spread between polarisations.", "Coordinates of k are in the reciprocal axes of the conventional cell."], "caution": "Some of these results are doubtful; see the notes after them.", "structure": {"cell": {"a": 8.152, "c": 6.812}, "sites": [["Na", "4a", 0, 0, 0.25], ["Ga", "4b", 0, 0.5, 0.25], ["Te", "8h", 0.1756, 0.6756, 0]], "relaxed_in": "r²SCAN+rVV10", "starting_structure": "a calculated one from the Alexandria database"}, "values": {"refractive_index_at_long_wavelengths": 2.89, "electronic_permittivity": 8.36, "refractive_index_at_589_nm": 3.45, "refractive_index_at_589_nm_by_polarisation": {"across c": 3.32, "along c": 3.68}, "birefringence_at_long_wavelengths": 0.336, "birefringence_at_589_nm": 0.36, "abbe_number": null, "onset_of_direct_absorption_at_1_per_μm_eV": 2.17, "onset_above_band_gap_eV": 1.32, "onset_of_direct_absorption_at_10_per_μm_eV": 2.46, "direct_absorption_at_589_nm_per_μm": 0.27, "efficiency_of_an_ideal_solar_cell_0.5_μm_thick_by_direct_absorption_percent": 6.2}, "ground_state": {"method": "r²SCAN+rVV10", "program": "dft", "energy_above_hull_meV_per_atom": 0, "magnetic_order": "none"}, "notes_on_the_results": {"notes": ["Every transition is moved up by 0.42 eV, which makes the least direct gap 1.03 eV, as in HSE06. The band gap in HSE06 is 0.86 eV, and without phonons nothing is absorbed between the two.", "The transition across r²SCAN+rVV10's least direct gap, at the zone-boundary point k = (1, 0, 0), is forbidden or nearly so: its Kane energy 2|p|²/m is under 0.01 eV. The first transition at that point whose mean Kane energy is 1 eV or more lies 1.57 eV higher.", "Direct absorption that is under 1 per μm, but can still matter in a thick piece, begins at the least direct gap of 1.03 eV.", "Some polarisation reaches 1 per μm at 2.16 eV, and at 2.33 eV all of them do, a spread of 0.17 eV. By axis, it is first reached at 2.16 eV across c and 2.33 eV along c.", "Up to 8 eV, the mean ε₂, smoothed by 0.1 eV, has peaks of 10 at 3.8 eV, 12 at 4.8 eV and 11 at 6.3 eV.", "Light of 589 nm lies above the direct gap, so the index there is the real part of a complex one, which we haven't tested and which can change fast with the wavelength. The mean index rises by 0.7238 from 656 to 486 nm, for an Abbe number of 3.4, which doesn't count, since the crystal absorbs at or near those wavelengths.", "Sunlight (AM1.5G) offers 52.2 mA/cm² above the band gap of 0.86 eV, of which a film 500 nm thick on a mirror, with no reflection at its front, absorbs 12.7 by direct transitions. With only the radiative loss of a perfect absorber with that gap, a film's efficiency would be 6.2%.", "Spin–orbit coupling, which is left out, narrows the band gap by 0.10 eV, but hardly changes the least direct one.", "The onsets share the error of HSE06's gap. In our tests on 27 semiconductors to which it gave under 1 eV, HSE06 missed the measured gap by 0.2 eV on average.", "The remaining notes are on the crystal's structure and ground state.", "The crystal's relaxation began in space group C2/c with 8 atoms in the primitive cell, and ended within 0.03 Å of the higher symmetry of space group I4/mcm.", "An estimate puts this formula's other structure higher. It rests on a stored DFT result in the DFT code's r²SCAN, shifted by a fit to the scale of the DFT code's r²SCAN+rVV10. Only the shift depends on a structure that a learned potential relaxed.", "In r²SCAN+rVV10, a gap as narrow as this crystal's is often half the real one, or less."]}, "run_times": {"this_property": ["HSE06 single point (8 atoms, 4×4×4 k-mesh): 6 s on 16 vCPUs (AMD EPYC).", "HSE06 single point with band energies (8 atoms, 4×4×4 k-mesh, bands at 1 k-point): 13 s on 16 vCPUs (Intel Xeon).", "r²SCAN+rVV10 single point with independent-particle optics (8 atoms, 144 k-points, 72-point k-mesh for the optics, 95 bands, k·p interpolation between the k-points): 1.7 min on 4 vCPUs (Intel Xeon).", "r²SCAN+rVV10 single point with independent-particle optics (8 atoms, 144 k-points, 1 k-point for the optics, 13 empty bands): 47 s on 4 vCPUs (Intel Xeon).", "Together these used 15 vCPU-minutes."]}}